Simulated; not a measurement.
{"material": "amorphous SiO₂/largely crystalline HfO₂ with an oxide layer of 75% Sr and 25% Nb", "family": "dipole layers between amorphous silica and largely crystalline hafnia", "design": {"dopant": "Nb", "codopant": "Sr", "share": 75}, "added_cations_1e14_per_cm2": {"Nb": 1.81, "Sr": 5.44}, "method": "Learned potentials made this structure. NEP89 quenched the two films, and PET-MAD relaxed them, and then, with every mass set to 25 u, melted the middle of the stack at 5000 K, held it at 3200 K for 4.5 ps, cooled it to 1400 K in 9 ps and then to 100 K, and relaxed it. r²SCAN at 500 eV (PAW, Γ point, dipole correction) then relaxed it for up to 12 steps, towards 0.12 eV/Å. Atoms tagged 0 stayed where the potentials put them, and those tagged 2 moved as one body. The undoped stacks' and crystalline oxides' values were calculated beforehand in the DFT code, with the same PAW files. A threshold shift is the vacuum step of a blank, which is the same stack with a layer of HfO₂, less this stack's.", "check_against_measurements": "This method missed its check: for six elements, differences between mean shifts were 0.32 V off, where 0.25 was allowed and predicting no change gives 0.44. That supports a large change's direction, and not its size. The other quantities are unchecked. No measured shift was compared for Nb. Measured with Sr alone, in other stacks: the most negative of five caps of unknown dose (Kirsch et al., Applied Physics Letters, 2008), whose shifts were 0.25 to 0.6 V in size (Sivasubramani et al., VLSI Symposium 2007).", "limits": "There is no silicon channel, gate metal or fixed charge, and the layer was put at the interface by hand. The potentials have no explicit long-range electrostatics. PET-MAD's energies favour large dipoles more than r²SCAN's do, so it probably exaggerates differences between layers. The slab's free faces can set its gap. The melt's height is fixed by an assumed volume for each oxide, which the added thickness mostly repeats.", "note": "This is one small glass. Its step scatters from glass to glass by 0.6 to 1.2 V, depending on the layer, so only the mean of many is a prediction. A state's shares are as the DFT code divides it among the atoms, and another division would give other shares.", "zero_of_the_shifts": "The blank only adds HfO₂ to HfO₂, which should shift nothing, yet its vacuum step lies 0.26 ± 0.05 V from that of the stack with no layer, for an unknown cause. So the zero of these shifts is unsure by about that much, and those from the blank were mostly more negative than the measured ones.", "threshold_shift_of_all_cells_V": {"mean": -0.974, "standard_error": 0.083, "cells": 128, "mean_from_the_stack_with_no_layer": -0.709}, "r2SCAN": {"vacuum_step_hafnia_less_silica_eV": -0.94, "slab_gap_eV": 3.549, "highest_filled_state_shares": {"O": 0.93, "Si": 0.05, "Hf": 0.0, "Sr": 0.01, "Nb": 0.01}, "lowest_empty_state_shares": {"O": 0.36, "Si": 0.0, "Hf": 0.05, "Sr": 0.02, "Nb": 0.57}, "threshold_shift_V": -0.72, "largest_force_left_eV_per_angstrom": 0.77, "dopants": {"Nb": {"effective_coordination_number": 4.17, "oxygen_bond_angstrom": 1.888, "share_of_its_oxygens_on_Si": 0.0, "share_of_its_oxygens_on_Hf": 0.75}, "Sr": {"effective_coordination_number": 4.55, "oxygen_bond_angstrom": 2.506, "share_of_its_oxygens_on_Si": 0.48, "share_of_its_oxygens_on_Hf": 0.43}}, "Si_O_Si_bridges": 45, "oxygens_on_one_Si": 6, "O_O_bonds": 0}, "structure_from_the_learned_potentials": {"cell_angstrom": [10.5, 10.5, 29.0], "elements": "O O O O O O Si O O O O Si O Si O O O O O O Si Si O O O Si O O Si Si O O Si O O O Si Si O O O Si O Si O Si O O O O O Si Si Si O O Si Si O Si O Si O Si O O O Si O O O Si O Hf Hf O O Hf O Hf Hf O O Hf O O Hf O O O O O Hf Hf Hf O O O O O O Hf O Hf O O O Hf O Hf O Hf Hf Hf O O Hf O O O O O O Hf O O O O O O O O Hf O O O Hf Hf O O Hf Hf O O O O Sr O Sr O O Sr O Sr O Nb O Sr O Sr Nb O O", "tags": "0111001010010010101010111001010000101100101101000110011100100100110111011222112211222222211111112221222212221112211111212111122211211221212221111111111111111111111", "positions_angstrom": [[5.513, 0.102, 5.39], [9.663, 0.684, 9.669], [10.255, 7.534, 12.165], [6.325, 6.901, 10.049], [1.048, 9.253, 6.153], [4.401, 6.578, 8.278], [4.323, 3.506, 9.505], [0.268, 1.223, 5.348], [4.624, 1.713, 14.825], [9.171, 1.807, 7.335], [7.974, 6.078, 5.22], [4.657, 1.989, 13.265], [6.774, 4.021, 6.199], [9.333, 6.546, 7.962], [8.173, 0.617, 11.778], [2.059, 8.61, 8.467], [0.107, 10.148, 11.915], [5.366, 3.629, 8.28], [9.402, 6.56, 9.593], [2.837, 3.448, 8.84], [5.21, 7.622, 9.182], [8.251, 4.642, 5.999], [4.305, 4.713, 10.572], [8.757, 8.872, 10.514], [4.37, 3.556, 12.971], [6.03, 10.327, 8.404], [4.247, 4.987, 6.236], [6.314, 0.131, 9.984], [10.263, 1.562, 8.487], [2.674, 9.01, 9.893], [8.074, 7.434, 7.407], [4.642, 2.486, 5.981], [9.298, 1.867, 5.714], [9.106, 3.44, 5.277], [1.783, 2.416, 10.975], [2.879, 0.58, 5.889], [6.568, 0.188, 11.647], [0.843, 8.745, 12.331], [4.71, 0.629, 7.863], [7.489, 8.835, 5.294], [3.378, 1.092, 12.584], [4.408, 0.924, 6.273], [1.921, 8.398, 11.175], [3.047, 1.414, 11.005], [7.22, 0.104, 7.35], [4.184, 4.978, 12.202], [5.75, 8.758, 8.166], [9.016, 5.047, 7.388], [2.831, 7.26, 6.332], [4.361, 2.112, 10.352], [2.722, 0.09, 10.144], [1.318, 0.357, 6.269], [1.547, 7.996, 7.059], [1.54, 3.605, 9.825], [3.019, 5.896, 12.66], [1.0, 4.906, 10.48], [7.268, 7.373, 5.974], [4.265, 6.544, 6.656], [6.256, 9.338, 12.43], [5.257, 3.793, 6.668], [1.049, 0.831, 7.806], [6.697, 5.781, 11.191], [5.643, 7.14, 6.014], [7.098, 10.354, 5.738], [5.949, 1.475, 12.438], [4.152, 8.38, 10.161], [0.276, 7.023, 7.342], [9.309, 10.329, 10.969], [5.604, 5.88, 12.409], [0.179, 3.0, 9.062], [8.124, 0.929, 5.076], [9.124, 7.374, 10.991], [2.193, 1.985, 20.02], [0.43, 1.901, 23.493], [0.43, 7.156, 23.491], [5.683, 3.054, 23.914], [9.139, 8.891, 16.285], [4.032, 8.188, 16.376], [9.184, 8.306, 23.916], [9.181, 9.741, 22.387], [0.36, 0.956, 19.827], [9.172, 10.119, 20.196], [2.175, 8.304, 23.917], [7.43, 7.157, 23.496], [7.43, 0.652, 21.906], [3.929, 0.652, 21.904], [2.18, 4.49, 22.394], [5.68, 8.305, 23.924], [9.18, 5.863, 23.865], [5.728, 4.698, 20.297], [5.508, 1.809, 19.521], [2.309, 7.128, 19.913], [6.042, 8.729, 18.758], [1.933, 8.688, 18.657], [7.41, 1.106, 19.755], [7.879, 7.759, 19.151], [7.434, 3.378, 22.1], [3.93, 5.903, 21.909], [0.433, 5.895, 21.912], [7.381, 10.225, 18.213], [0.432, 3.369, 22.102], [3.93, 7.154, 23.496], [5.677, 0.614, 23.861], [2.179, 9.739, 22.386], [2.071, 8.693, 16.621], [0.43, 8.619, 22.093], [2.183, 5.862, 23.866], [5.682, 4.494, 22.39], [8.831, 3.804, 16.128], [3.86, 0.725, 19.668], [5.493, 7.091, 19.761], [5.68, 9.742, 22.392], [9.184, 4.492, 22.393], [7.265, 5.96, 19.861], [3.587, 6.52, 17.76], [9.18, 4.968, 20.152], [2.158, 3.19, 18.361], [5.692, 9.973, 20.313], [2.178, 3.051, 23.922], [8.188, 6.474, 15.161], [3.93, 3.377, 22.105], [3.266, 1.508, 17.786], [2.197, 4.605, 20.18], [3.957, 5.727, 19.722], [0.55, 4.736, 18.196], [9.179, 0.611, 23.86], [3.931, 8.625, 22.107], [0.43, 0.645, 21.908], [2.501, 3.942, 16.245], [7.769, 5.245, 18.013], [7.429, 5.904, 21.912], [7.655, 2.39, 18.149], [9.19, 9.067, 18.215], [9.18, 3.053, 23.919], [5.678, 5.863, 23.864], [4.022, 9.358, 18.329], [7.43, 1.908, 23.489], [0.603, 5.948, 19.761], [7.429, 8.626, 22.105], [2.179, 0.609, 23.858], [3.929, 1.904, 23.49], [9.267, 3.489, 18.428], [0.344, 2.224, 18.112], [2.146, 9.954, 20.244], [4.049, 4.192, 18.278], [0.46, 10.104, 18.308], [9.333, 4.012, 10.977], [7.091, 4.347, 10.696], [7.1, 8.817, 14.836], [1.488, 8.839, 13.772], [5.717, 4.486, 15.958], [0.3, 7.397, 15.435], [4.445, 9.338, 14.905], [2.562, 0.41, 15.205], [8.08, 6.464, 11.816], [3.892, 5.085, 16.437], [5.98, 7.979, 16.876], [4.035, 8.033, 12.83], [3.746, 6.53, 15.235], [5.54, 2.162, 17.035], [7.581, 5.088, 16.144], [0.13, 7.542, 18.572], [9.222, 2.217, 20.084]]}, "structure_after_r2SCAN": {"cell_angstrom": [10.5, 10.5, 29.0], "elements": "O O O O O O Si O O O O Si O Si O O O O O O Si Si O O O Si O O Si Si O O Si O O O Si Si O O O Si O Si O Si O O O O O Si Si Si O O Si Si O Si O Si O Si O O O Si O O O Si O Hf Hf O O Hf O Hf Hf O O Hf O O Hf O O O O O Hf Hf Hf O O O O O O Hf O Hf O O O Hf O Hf O Hf Hf Hf O O Hf O O O O O O Hf O O O O O O O O Hf O O O Hf Hf O O Hf Hf O O O O Sr O Sr O O Sr O Sr O Nb O Sr O Sr Nb O O", "tags": "0111001010010010101010111001010000101100101101000110011100100100110111011222112211222222211111112221222212221112211111212111122211211221212221111111111111111111111", "positions_angstrom": [[5.513, 0.102, 5.39], [9.823, 0.615, 9.697], [10.3, 7.422, 12.214], [6.352, 6.824, 9.983], [1.048, 9.253, 6.153], [4.401, 6.578, 8.278], [4.324, 3.47, 9.5], [0.268, 1.223, 5.348], [4.821, 1.416, 14.771], [9.171, 1.807, 7.335], [7.974, 6.078, 5.22], [4.754, 1.818, 13.225], [6.774, 4.021, 6.199], [9.333, 6.546, 7.962], [8.297, 0.634, 11.733], [2.059, 8.61, 8.467], [0.174, 10.037, 12.056], [5.366, 3.629, 8.28], [9.455, 6.539, 9.584], [2.837, 3.448, 8.84], [5.234, 7.604, 9.165], [8.251, 4.642, 5.999], [4.351, 4.616, 10.632], [8.914, 8.842, 10.519], [4.448, 3.416, 13.041], [6.03, 10.327, 8.404], [4.247, 4.987, 6.236], [6.418, 0.19, 9.925], [10.263, 1.562, 8.487], [2.682, 8.952, 9.884], [8.074, 7.434, 7.407], [4.642, 2.486, 5.981], [9.298, 1.867, 5.714], [9.106, 3.44, 5.277], [1.836, 2.31, 10.97], [2.879, 0.58, 5.889], [6.696, 0.166, 11.57], [0.937, 8.615, 12.356], [4.71, 0.629, 7.863], [7.489, 8.835, 5.294], [3.516, 0.936, 12.505], [4.408, 0.924, 6.273], [1.893, 8.282, 11.103], [3.112, 1.328, 10.973], [7.22, 0.104, 7.35], [4.284, 4.852, 12.276], [5.75, 8.758, 8.166], [9.016, 5.047, 7.388], [2.831, 7.26, 6.332], [4.39, 2.05, 10.289], [2.74, 0.02, 10.124], [1.318, 0.357, 6.269], [1.547, 7.996, 7.059], [1.53, 3.545, 9.878], [3.118, 5.784, 12.782], [0.964, 4.745, 10.715], [7.268, 7.373, 5.974], [4.265, 6.544, 6.656], [6.389, 9.267, 12.217], [5.257, 3.793, 6.668], [1.049, 0.831, 7.806], [6.784, 5.726, 11.117], [5.643, 7.14, 6.014], [7.098, 10.354, 5.738], [6.059, 1.444, 12.347], [4.173, 8.349, 10.143], [0.276, 7.023, 7.342], [9.451, 10.29, 11.007], [5.702, 5.783, 12.346], [0.171, 2.987, 9.102], [8.124, 0.929, 5.076], [9.209, 7.323, 10.975], [2.996, 0.776, 19.652], [1.28, 0.682, 23.073], [1.28, 5.937, 23.072], [6.533, 1.835, 23.495], [10.006, 7.388, 15.885], [4.818, 7.069, 15.979], [10.034, 7.086, 23.496], [10.031, 8.522, 21.968], [1.207, -0.307, 19.388], [10.048, 8.872, 19.779], [3.025, 7.084, 23.498], [8.28, 5.938, 23.076], [8.28, -0.567, 21.487], [4.779, -0.568, 21.485], [3.03, 3.271, 21.975], [6.53, 7.086, 23.504], [10.03, 4.644, 23.445], [6.613, 3.464, 19.849], [6.308, 0.568, 19.117], [3.198, 5.837, 19.429], [6.872, 7.507, 18.328], [2.738, 7.415, 18.285], [8.23, -0.129, 19.335], [8.683, 6.541, 18.724], [8.284, 2.159, 21.68], [4.78, 4.684, 21.49], [1.283, 4.675, 21.492], [8.261, 9.008, 17.8], [1.282, 2.15, 21.682], [4.78, 5.935, 23.076], [6.527, -0.605, 23.442], [3.029, 8.52, 21.966], [2.82, 7.153, 16.299], [1.28, 7.399, 21.673], [3.033, 4.642, 23.446], [6.532, 3.275, 21.97], [9.708, 2.385, 15.717], [4.663, -0.504, 19.272], [6.369, 5.873, 19.366], [6.53, 8.523, 21.972], [10.034, 3.273, 21.974], [8.142, 4.728, 19.426], [4.731, 5.281, 17.341], [9.999, 3.711, 19.779], [2.97, 2.068, 18.056], [6.554, 8.746, 19.88], [3.028, 1.832, 23.503], [9.028, 4.874, 14.351], [4.78, 2.158, 21.686], [4.047, 0.315, 17.44], [3.08, 3.38, 19.774], [4.87, 4.485, 19.257], [1.329, 3.488, 17.892], [10.029, -0.608, 23.44], [4.781, 7.406, 21.687], [1.28, -0.574, 21.488], [3.054, 3.145, 16.005], [8.794, 4.119, 17.524], [8.279, 4.685, 21.492], [8.406, 1.233, 17.795], [10.02, 7.798, 17.791], [10.03, 1.834, 23.5], [6.528, 4.644, 23.444], [4.799, 8.119, 17.947], [8.28, 0.689, 23.069], [1.433, 4.72, 19.406], [8.279, 7.406, 21.685], [3.029, -0.61, 23.438], [4.779, 0.685, 23.071], [10.107, 2.226, 18.006], [1.228, 0.98, 17.63], [2.942, 8.731, 19.836], [4.891, 2.903, 17.817], [1.303, 8.881, 17.797], [9.415, 3.696, 11.492], [7.328, 4.332, 10.668], [8.161, 7.211, 14.404], [1.732, 8.512, 13.716], [6.678, 3.214, 15.604], [1.344, 6.185, 14.727], [4.786, 8.607, 14.849], [2.872, -0.439, 15.456], [8.067, 6.547, 11.82], [4.712, 3.835, 15.978], [6.826, 7.004, 16.372], [4.281, 8.034, 12.644], [4.74, 5.36, 14.876], [6.305, 0.891, 16.622], [8.505, 3.713, 15.693], [0.902, 6.365, 18.417], [10.089, 0.955, 19.626]]}, "run_times": ["melt and quench of 2 cells with the learned potential PET-MAD, 64 runs (163 atoms): 3,030 to 8,620 s each on 4 vCPUs (AMD EPYC, Intel Xeon).", "r²SCAN relaxation, 128 runs (163 atoms): 146 to 1,236 s each on 16 vCPUs (AMD EPYC, Intel Xeon).", "HSE06 single point, 4 runs (163 atoms): 432 to 804 s each on 16 vCPUs (AMD EPYC)."]}